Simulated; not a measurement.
{"formula": "Mg3Ir2P2", "space_group": "Cmcm", "property": "Bader charges", "method": {"name": "r²SCAN, with Bader's analysis of the density", "program": "our DFT code", "known_error": "In our tests on over 100 crystals, our DFT code's and VASP's mean charges of an element differed by 0.01 e in the median, and by about 0.3 e at most, in perchlorates, where our DFT code's match a calculation with all the electrons."}, "notes": ["Sites are numbered by element in the order of the structure's list, and are given only where an element's atoms differ by 0.05 e or more.", "A Bader charge is not an oxidation state: in a salt it's usually smaller, and in an alloy it also counts how the atoms share the space.", "Our own script averages the atoms' charges, and gives any maximum of the density on a bond between two like atoms of a non-metal or metalloid to those atoms.", "Electrons between the atoms, as in an electride, count as an atom's unless the density has a maximum there.", "The values leave out spin–orbit coupling."], "structure": {"cell": {"a": 3.647, "b": 9.515, "c": 13.144}, "sites": [["Mg", "4c", 0, 0.0167, 0.25], ["Mg", "8f", 0, 0.2974, 0.6058], ["Ir", "4a", 0, 0, 0], ["Ir", "4c", 0, 0.3046, 0.25], ["P", "8f", 0, 0.4154, 0.0964]], "relaxed_in": "r²SCAN", "starting_structure": "a calculated one from the Open Quantum Materials Database"}, "values": {"mean_charges_e": {"Mg": 1.63, "Ir": -1.54, "P": -0.9}, "charges_of_unlike_sites_e": {"Ir1": -0.93, "Ir2": -2.15}, "mean_basin_volumes_Å3": {"Mg": 5.9, "Ir": 27.9, "P": 20.3}}, "ground_state": {"method": "r²SCAN", "program": "our DFT code", "energy_above_hull_meV_per_atom": 42, "magnetic_order": "none"}, "run_times": {"this_property": ["Our DFT code, r²SCAN single point with Bader charges (14 atoms, 480 k-points): 15 s on 16 vCPUs (AMD EPYC)."]}}